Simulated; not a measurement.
{"formula": "K2Mg(CO3)2", "space_group": "R-3m", "property": "phonon spectrum", "method": {"name": "harmonic phonons by finite displacements in r²SCAN", "program": "The DFT code for the forces and phonopy 4.13 for the interpolation, with our own scripts for the force constants and sums", "known_error": "In our tests of r²SCAN on insulators without moments, the highest optical frequency at Γ, without any longitudinal shift, was typically 1.3% from the measured one (91 crystals) and the entropy at 298 K 1.2% (62), with nine in ten within about 6 and 4%, but one soft polar mode was 30% too low."}, "notes": ["The force constants are from frozen waves at 4 distinct wavevectors, on a superlattice that is at least 10 Å across.", "The LO–TO splitting is from Born charges and ε∞ found by perturbation theory with r²SCAN.", "The optical frequencies at Γ are without the shift of the longitudinal modes.", "The sums over the modes are given whether or not the crystal survives to each temperature, and leave out anharmonicity and thermal expansion.", "An instability between the calculated wavevectors could be missed, as could a weak one to a uniform strain.", "The Debye temperature is that of a Debye spectrum with the same mean frequency, and can lie far from the usual one, which rests on the sound waves.", "The dispersion's lines are in the reciprocal axes of the conventional cell, and run from Γ up to the wave that doubles the primitive cell. A point with * is interpolated, which is least sure for the lowest branches, and can make a real mode imaginary. At ζ = 0 the longitudinal modes have their shift for that direction.", "Wavevectors q are in the reciprocal axes of the conventional cell.", "The remaining notes are on the crystal's structure and ground state.", "The gap in r²SCAN is typically 20 to 30% too narrow, by our tests."], "structure": {"cell": {"a": 5.154, "c": 17.184}, "sites": [["K", "6c", 0, 0, 0.2103], ["Mg", "3a", 0, 0, 0], ["C", "6c", 0, 0, 0.404], ["O", "18h", 0.1443, 0.8557, 0.5947]], "relaxed_in": "r²SCAN", "starting_structure": "a calculated one from the Materials Project"}, "values": {"has_imaginary_modes": false, "highest_frequency_cm-1": 1570, "optical_frequencies_at_gamma_cm-1": [79, 79, 127, 144, 163, 191, 191, 193, 193, 205, 232, 232, 240, 240, 267, 312, 312, 350, 688, 688, 688, 688, 861, 880, 1108, 1111, 1405, 1405, 1444, 1444], "highest_longitudinal_frequency_at_gamma_cm-1": 1570, "frequencies_at_zone_boundary_cm-1": {"q = (0, 0, 3/2)": [54, 54, 70, 70, 114, 136, 139, 166, 184, 184, 203, 204, 204, 219, 219, 252, 252, 273, 309, 309, 410, 686, 686, 689, 689, 872, 881, 1110, 1110, 1418, 1418, 1429, 1429], "q = (1/2, 0, 1/2)": [64, 102, 114, 118, 131, 145, 163, 167, 180, 186, 200, 210, 226, 242, 250, 252, 253, 309, 311, 317, 363, 683, 690, 698, 699, 863, 877, 1099, 1104, 1405, 1427, 1431, 1558], "q = (0, 1/2, 1)": [106, 111, 116, 116, 129, 141, 167, 169, 178, 191, 209, 213, 214, 233, 237, 257, 258, 304, 315, 316, 346, 681, 692, 697, 699, 866, 876, 1101, 1102, 1391, 1446, 1467, 1512]}, "dispersion_cm-1": {"(ζ, 0, 0)": {"ζ = 0": [0, 0, 0, 79, 79, 127, 144, 163, 191, 191, 193, 201, 205, 232, 240, 240, 241, 267, 312, 350, 416, 688, 688, 688, 688, 861, 880, 1108, 1111, 1405, 1405, 1444, 1570], "ζ = 3/4*": [79, 80, 108, 116, 122, 138, 152, 154, 185, 185, 195, 199, 219, 229, 230, 253, 258, 267, 309, 343, 383, 684, 688, 691, 696, 867, 877, 1103, 1105, 1410, 1424, 1432, 1514], "ζ = 3/2": [106, 111, 116, 116, 129, 141, 167, 169, 178, 191, 209, 213, 214, 233, 237, 257, 258, 304, 315, 316, 346, 681, 692, 697, 699, 866, 876, 1101, 1102, 1391, 1446, 1467, 1512]}, "(ζ, ζ, 0)": {"ζ = 0": [0, 0, 0, 79, 79, 127, 144, 163, 191, 191, 193, 201, 205, 232, 240, 240, 241, 267, 312, 350, 416, 688, 688, 688, 688, 861, 880, 1108, 1111, 1405, 1405, 1444, 1570], "ζ = 1/3*": [88, 104, 115, 126, 153, 157, 165, 171, 174, 193, 203, 221, 224, 228, 236, 265, 269, 305, 310, 318, 332, 687, 694, 694, 697, 864, 876, 1099, 1101, 1416, 1436, 1447, 1526], "ζ = 1/2": [106, 111, 116, 116, 129, 141, 167, 169, 178, 191, 209, 213, 214, 233, 237, 257, 258, 304, 315, 316, 346, 681, 692, 697, 699, 866, 876, 1101, 1102, 1391, 1446, 1467, 1512]}, "(0, 0, ζ)": {"ζ = 0": [0, 0, 0, 79, 79, 127, 163, 191, 191, 193, 193, 198, 205, 232, 232, 240, 240, 267, 312, 312, 410, 688, 688, 688, 688, 874, 880, 1109, 1111, 1405, 1405, 1444, 1444], "ζ = 3/4*": [27, 27, 66, 80, 80, 127, 164, 180, 184, 184, 200, 200, 204, 225, 225, 247, 247, 270, 310, 310, 410, 686, 686, 689, 689, 873, 881, 1109, 1111, 1410, 1410, 1438, 1438], "ζ = 3/2": [54, 54, 70, 70, 114, 136, 139, 166, 184, 184, 203, 204, 204, 219, 219, 252, 252, 273, 309, 309, 410, 686, 686, 689, 689, 872, 881, 1110, 1110, 1418, 1418, 1429, 1429]}}, "density_of_states": {"bin_width_cm-1": 100, "percent_of_modes": [5, 27, 21, 9, 0, 0, 12, 0, 6, 0, 1, 5, 0, 1, 9, 3]}, "mean_frequency_cm-1": 508, "mean_frequency_by_element_cm-1": {"K": 153, "Mg": 297, "C": 1007, "O": 495}, "debye_temperature_of_the_mean_frequency_K": 975, "widest_gap_cm-1": 280, "branch_groups": [{"branches": 21, "range_cm-1": [0, 416], "kinetic_energy_percent": {"O": 52, "K": 29, "Mg": 14}}, {"branches": 4, "range_cm-1": [681, 700], "kinetic_energy_percent": {"O": 91}}, {"branches": 2, "range_cm-1": [861, 881], "kinetic_energy_percent": {"C": 79, "O": 21}}, {"branches": 2, "range_cm-1": [1099, 1111], "kinetic_energy_percent": {"O": 100}}, {"branches": 4, "range_cm-1": [1391, 1570], "kinetic_energy_percent": {"C": 72, "O": 28}}], "zero_point_energy_meV_per_atom": 94.5, "vibrational_free_energy_meV_per_atom": {"50 K": 94, "100 K": 93, "200 K": 83, "298 K": 67, "600 K": -15, "1000 K": -173}, "vibrational_entropy_J_per_K_mol_atoms": {"50 K": 1.2, "100 K": 5.1, "200 K": 12.9, "298 K": 19.0, "600 K": 32.2, "1000 K": 43.6}, "isochoric_heat_capacity_J_per_K_mol_atoms": {"50 K": 3.0, "100 K": 8.5, "200 K": 13.8, "298 K": 16.6, "600 K": 21.1, "1000 K": 23.2}, "isochoric_specific_heat_at_298_K_J_per_g_K": 0.82, "mean_on_site_force_constant_N_per_m": {"K": 61, "Mg": 140, "C": 885, "O": 384}, "rms_displacement_along_one_axis_at_298_K_Å": {"K": 0.115, "Mg": 0.093, "C": 0.089, "O": 0.114}, "rms_displacement_along_one_axis_at_0_K_Å": {"K": 0.057, "Mg": 0.053, "C": 0.052, "O": 0.064}, "rms_displacement_by_axis_at_298_K_Å": {"K": {"c": 0.139, "perpendicular to c": 0.1}, "Mg": {"c": 0.112, "perpendicular to c": 0.081}, "C": {"c": 0.1, "perpendicular to c": 0.083}, "O": {"c": 0.143, "perpendicular to c": 0.096}}}, "ground_state": {"method": "r²SCAN", "program": "dft", "energy_above_hull_meV_per_atom": 0, "magnetic_order": "none"}, "notes_on_the_results": {"notes": ["The zone's boundary is listed only where a wave doubles the cell. The softest mode there has 53% of its kinetic energy on O and 38% on K, and moves the atoms mostly perpendicular to c."]}, "run_times": {"this_property": ["r²SCAN single point, 13 runs (11 atoms, 128 k-points): 9 to 18 s each on 4 vCPUs (AMD EPYC), summing to 3.1 min.", "r²SCAN single point, 27 runs (22 atoms, 64 k-points): 8 to 11 s each on 16 vCPUs (AMD EPYC), summing to 4.3 min.", "r²SCAN DFPT permittivity and Born charges with their ground state (11 atoms, 108 k-points, further k-points of its own for the field's response): 9 s on 16 vCPUs (AMD EPYC).", "phonopy, phonon spectrum and thermal properties from given force constants (11 atoms): 10 s on 4 vCPUs (Intel Xeon).", "phonopy, phonon density of states from given force constants (11 atoms): 6 s on 4 vCPUs (Intel Xeon).", "phonopy, phonon dispersion from given force constants (11 atoms): 2 s on 4 vCPUs (Intel Xeon).", "Together these used 85 vCPU-minutes."]}}